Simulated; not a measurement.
{"formula": "Ba2CuGa3Al4", "space_group": "P-4m2", "property": "vacancy", "of": {"defect": "Al vacancy", "site": ["Al", "1d", 0, 0, 0.5], "charge": 0}, "method": {"name": "r²SCAN supercell, relaxed in a fixed cell", "program": "dft", "known_error": "In 25 pure metals the vacancy's energy was 0.3 eV from the measured one on average and up to 1.1 eV off; no alloy or metallic compound was checked, and of magnetic compounds only two oxides, whose O vacancies were 0.3 and 0.9 eV too high."}, "notes": ["It is in a supercell of 50 atoms that repeats every 10.0 Å.", "In the compound the chemical potential of Al is at most its element's, and wherever it is lower, the vacancy costs less by as much.", "An element's sites are numbered in the order in which the structure lists them."], "structure": {"cell": {"a": 4.468, "c": 11.08}, "sites": [["Ba", "2g", 0, 0.5, 0.2457], ["Cu", "1a", 0, 0, 0], ["Ga", "1b", 0.5, 0.5, 0], ["Ga", "2g", 0, 0.5, 0.6357], ["Al", "1c", 0.5, 0.5, 0.5], ["Al", "1d", 0, 0, 0.5], ["Al", "2g", 0, 0.5, 0.8824]], "relaxed_in": "r²SCAN", "starting_structure": "a calculated one from the Alexandria database"}, "values": {"formation_energy_with_its_atom_put_in_its_element_eV": 1.05, "the_same_with_no_atom_moved_eV": 1.22, "element_as": "fcc Al (space group Fm-3m)", "change_of_net_moment_muB": 0.0}, "ground_state": {"method": "r²SCAN", "program": "dft", "energy_above_hull_meV_per_atom": 61, "magnetic_order": "none"}, "notes_on_the_results": {"notes": ["Of the sites that DFT relaxed, the cheapest is Al2.", "Relaxing moves the nearest atoms: 4 Ga by 0.08 Å outwards; 4 Al by 0.01 Å outwards.", "A learned potential (PET-OMat) gave DFT its first guesses, and found no other low minimum by pushing the atoms around this vacancy. Also relaxed: Al3 from the undistorted crystal, 0.02 eV higher (its largest move is Cu's 0.57 Å and its shortest new contact is Ba–Cu at 3.10 Å); Al1, 0.13 eV higher (its largest move is Ga's 0.16 Å); Al3 from its first guess, 0.16 eV higher (its largest move is Ga's 0.47 Å and its shortest new contact is Cu–Ga at 2.70 Å). Part of that comparison is only on the relaxation's coarser k-points."]}, "run_times": {"this_property": ["The learned potential PET-OMat, relaxations of a supercell with a vacancy (49 atoms, 3 defect positions): 52 s on 16 vCPUs (AMD EPYC).", "r²SCAN relaxation in a fixed cell, 5 runs (18 k-points): from 37 s to 70 s (both of those: 49 atoms, 5 steps) on 16 vCPUs, summing to 4.5 min.", "r²SCAN single point, 15 runs: from 19 s (49 atoms, 18 k-points) to 5.9 min (49 atoms, 144 k-points) on 16 vCPUs, summing to 30 min.", "r²SCAN single point, 2 runs (10 atoms): 31 s (90 k-points) and 3.5 min (720 k-points) on 4 vCPUs (Intel Xeon).", "Together these used 9.7 vCPU-hours.", "Its runs, timed or not, include those on the perfect crystal, but not any shared ones behind its element's energy."]}}